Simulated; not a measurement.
{"series": "The ions of M(C6H6)(CO)2, in the gas", "what_changes": "the central atom, M", "about": "These values are gathered from the members' own records, and the series may have further members that aren't given here. A pair of members is compared in the methods that have both. The methods disagree on it if two put it in opposite orders, each by more than any stated margin, and it's otherwise too close to tell if one is within that margin. Signs are counted likewise. A percentage is null where the mean size is within the margin. Agreement between methods doesn't show that they're right.", "quantities": [{"quantity": "the vertical ionisation energy, in eV", "methods_and_checks": ["Single points in PySCF, in a triple-zeta basis with diffuse functions (quadruple zeta for CCSD(T)), on ωB97X-D3(BJ) structures, with a shared spin–orbit shift and, unless the value is vertical, zero-point energy. A member may never have been made. The check that follows covers only the members that are marked as within it. On 24 measured vertical ionisation energies of transition metals' compounds (d⁰ and d¹⁰ halides and oxides, metallocenes and two carbonyls), ωB97M-V is off by a mean of 0.22 eV (2.3%), which passes the limit of 5% that was set beforehand, as do its trends."], "members": [{"member": "Cr(C6H6)(CO)2", "note": "The methods disagree on the spin of Cr(C6H6)(CO)2: the singlet is lower in B2GP-PLYP-D3(BJ), by up to 1.10 eV. The relaxed Cr(C6H6)(CO)2 is taken as the triplet in every method. In the reference determinant of B2GP-PLYP-D3(BJ), Cr(C6H6)(CO)2 is a mixture of spins (⟨S²⟩ is 2.70, against 2.00 for a pure triplet), which makes B2GP-PLYP-D3(BJ) less sure.", "ωB97M-V": 6.43, "PBE0-D3(BJ)": 6.63, "r²SCAN-D4": 6.9, "B2GP-PLYP-D3(BJ)": 6.5}, {"member": "Mo(C6H6)(CO)2", "ωB97M-V": 6.92, "PBE0-D3(BJ)": 7.06, "r²SCAN-D4": 7.14, "B2GP-PLYP-D3(BJ)": 7.26}, {"member": "W(C6H6)(CO)2", "ωB97M-V": 6.82, "PBE0-D3(BJ)": 7.0, "r²SCAN-D4": 7.07, "B2GP-PLYP-D3(BJ)": 7.15}], "agreement": {"margin": 0.05, "all methods": {"on_each_member's_sign": {"agree": 3, "disagree": 0}, "on_each_pair's_order": {"agree": 3, "disagree": 0}}, "PBE0-D3(BJ) against ωB97M-V": {"on_each_member's_sign": {"agree": 3, "disagree": 0}, "on_each_pair's_order": {"agree": 3, "disagree": 0}, "mean_difference": 0.173, "mean_absolute_difference_as_percent_of_the_mean_size": 2.6, "mean_absolute_difference_in_changes_between_members_as_percent_of_their_mean_size": 12.2}, "r²SCAN-D4 against ωB97M-V": {"on_each_member's_sign": {"agree": 3, "disagree": 0}, "on_each_pair's_order": {"agree": 3, "disagree": 0}, "mean_difference": 0.313, "mean_absolute_difference_as_percent_of_the_mean_size": 4.7, "mean_absolute_difference_in_changes_between_members_as_percent_of_their_mean_size": 51.0}, "B2GP-PLYP-D3(BJ) against ωB97M-V": {"on_each_member's_sign": {"agree": 3, "disagree": 0}, "on_each_pair's_order": {"agree": 3, "disagree": 0}, "mean_difference": 0.247, "mean_absolute_difference_as_percent_of_the_mean_size": 3.7, "mean_absolute_difference_in_changes_between_members_as_percent_of_their_mean_size": 55.1}}}, {"quantity": "the adiabatic ionisation energy, in eV", "methods_and_checks": ["Single points in PySCF, in a triple-zeta basis with diffuse functions (quadruple zeta for CCSD(T)), on ωB97X-D3(BJ) structures, with a shared spin–orbit shift and, unless the value is vertical, zero-point energy. A member may never have been made. Each ion has the lowest form that any start reached. Other isomers weren't searched for, and may lie lower. The check that follows covers only the members that are marked as within it. On 23 measured adiabatic ionisation energies of transition metals' compounds (small oxides, carbonyls, Cp compounds and three monofluorides), ωB97M-V is off by a mean of 0.22 eV (2.9%), which passes the limit of 5% that was set beforehand, as do its trends."], "members": [{"member": "Cr(C6H6)(CO)2", "note": "The methods disagree on the spin of Cr(C6H6)(CO)2: the singlet is lower in B2GP-PLYP-D3(BJ), by up to 1.10 eV. The relaxed Cr(C6H6)(CO)2 is taken as the triplet in every method. In the reference determinant of B2GP-PLYP-D3(BJ), Cr(C6H6)(CO)2 is a mixture of spins (⟨S²⟩ is 2.70, against 2.00 for a pure triplet), which makes B2GP-PLYP-D3(BJ) less sure. Its own record has more doubts.", "ωB97M-V": 5.93, "PBE0-D3(BJ)": 6.15, "r²SCAN-D4": 6.56, "B2GP-PLYP-D3(BJ)": 6.17}, {"member": "Mo(C6H6)(CO)2", "ωB97M-V": 6.62, "PBE0-D3(BJ)": 6.86, "r²SCAN-D4": 6.97, "B2GP-PLYP-D3(BJ)": 7.06}, {"member": "W(C6H6)(CO)2", "ωB97M-V": 6.61, "PBE0-D3(BJ)": 6.86, "r²SCAN-D4": 6.94, "B2GP-PLYP-D3(BJ)": 7.0}], "agreement": {"margin": 0.05, "all methods": {"on_each_member's_sign": {"agree": 3, "disagree": 0}, "on_each_pair's_order": {"agree": 2, "disagree": 0, "too_close_to_tell": 1}}, "PBE0-D3(BJ) against ωB97M-V": {"on_each_member's_sign": {"agree": 3, "disagree": 0}, "on_each_pair's_order": {"agree": 2, "disagree": 0, "too_close_to_tell": 1}, "mean_difference": 0.237, "mean_absolute_difference_as_percent_of_the_mean_size": 3.7, "mean_absolute_difference_in_changes_between_members_as_percent_of_their_mean_size": 4.3}, "r²SCAN-D4 against ωB97M-V": {"on_each_member's_sign": {"agree": 3, "disagree": 0}, "on_each_pair's_order": {"agree": 2, "disagree": 0, "too_close_to_tell": 1}, "mean_difference": 0.437, "mean_absolute_difference_as_percent_of_the_mean_size": 6.8, "mean_absolute_difference_in_changes_between_members_as_percent_of_their_mean_size": 43.5}, "B2GP-PLYP-D3(BJ) against ωB97M-V": {"on_each_member's_sign": {"agree": 3, "disagree": 0}, "on_each_pair's_order": {"agree": 2, "disagree": 0, "too_close_to_tell": 1}, "mean_difference": 0.357, "mean_absolute_difference_as_percent_of_the_mean_size": 5.6, "mean_absolute_difference_in_changes_between_members_as_percent_of_their_mean_size": 29.0}}}, {"quantity": "the adiabatic electron affinity, in eV", "methods_and_checks": ["Single points in PySCF, in a triple-zeta basis with diffuse functions (quadruple zeta for CCSD(T)), on ωB97X-D3(BJ) structures, with a shared spin–orbit shift and, unless the value is vertical, zero-point energy. A member may never have been made. Each ion has the lowest form that any start reached. Other isomers weren't searched for, and may lie lower. The check that follows covers only the members that are marked as within it. On 36 measured adiabatic electron affinities of transition metals' compounds (mostly oxides and carbonyls, with only two halides), ωB97M-V is off by a mean of 0.20 eV (9.8%), which passes the limit of 12% that was set beforehand, as do its trends."], "members": [{"member": "Cr(C6H6)(CO)2", "note": "The methods disagree on the spin of Cr(C6H6)(CO)2: the singlet is lower in B2GP-PLYP-D3(BJ), by up to 1.10 eV. The relaxed Cr(C6H6)(CO)2 is taken as the triplet in every method. In the reference determinant of B2GP-PLYP-D3(BJ), Cr(C6H6)(CO)2 is a mixture of spins (⟨S²⟩ is 2.70, against 2.00 for a pure triplet), which makes B2GP-PLYP-D3(BJ) less sure. Its own record has more doubts.", "ωB97M-V": 0.76, "PBE0-D3(BJ)": 0.97, "r²SCAN-D4": 1.29, "B2GP-PLYP-D3(BJ)": 1.0}, {"member": "Mo(C6H6)(CO)2", "ωB97M-V": 1.04, "PBE0-D3(BJ)": 1.23, "r²SCAN-D4": 1.37, "B2GP-PLYP-D3(BJ)": 1.33}, {"member": "W(C6H6)(CO)2", "ωB97M-V": 1.35, "PBE0-D3(BJ)": 1.47, "r²SCAN-D4": 1.57, "B2GP-PLYP-D3(BJ)": 1.42}], "agreement": {"margin": 0.05, "all methods": {"on_each_member's_sign": {"agree": 3, "disagree": 0}, "on_each_pair's_order": {"agree": 3, "disagree": 0}}, "PBE0-D3(BJ) against ωB97M-V": {"on_each_member's_sign": {"agree": 3, "disagree": 0}, "on_each_pair's_order": {"agree": 3, "disagree": 0}, "mean_difference": 0.173, "mean_absolute_difference_as_percent_of_the_mean_size": 16.5, "mean_absolute_difference_in_changes_between_members_as_percent_of_their_mean_size": 15.3}, "r²SCAN-D4 against ωB97M-V": {"on_each_member's_sign": {"agree": 3, "disagree": 0}, "on_each_pair's_order": {"agree": 3, "disagree": 0}, "mean_difference": 0.36, "mean_absolute_difference_as_percent_of_the_mean_size": 34.3, "mean_absolute_difference_in_changes_between_members_as_percent_of_their_mean_size": 52.5}, "B2GP-PLYP-D3(BJ) against ωB97M-V": {"on_each_member's_sign": {"agree": 3, "disagree": 0}, "on_each_pair's_order": {"agree": 3, "disagree": 0}, "mean_difference": 0.2, "mean_absolute_difference_as_percent_of_the_mean_size": 19.0, "mean_absolute_difference_in_changes_between_members_as_percent_of_their_mean_size": 37.3}}}, {"quantity": "the peak of the total cross section for ionisation by electrons, in Å²", "methods_and_checks": ["The binary-encounter-Bethe (BEB) model, on PySCF's Hartree–Fock orbitals with its threshold moved to DFT's ionisation energy, or on G₀W₀'s levels from ωB97X-D3(BJ). Both have core potentials beyond Ne. On 1 measured peak cross section of a transition metal's compound, BEB on Hartree–Fock's levels is off by 0.30 Å² (2.0%), but that is too few to judge."], "members": [{"member": "Cr(C6H6)(CO)2", "note": "The methods disagree on the spin of Cr(C6H6)(CO)2: the singlet is lower in B2GP-PLYP-D3(BJ), by up to 1.10 eV. The relaxed Cr(C6H6)(CO)2 is taken as the triplet in every method. In the reference determinant of B2GP-PLYP-D3(BJ), Cr(C6H6)(CO)2 is a mixture of spins (⟨S²⟩ is 2.70, against 2.00 for a pure triplet), which makes B2GP-PLYP-D3(BJ) less sure.", "BEB on Hartree–Fock's levels": 20.7, "BEB on G₀W₀'s levels": 25.2}, {"member": "Mo(C6H6)(CO)2", "BEB on Hartree–Fock's levels": 24.1, "BEB on G₀W₀'s levels": 27.7}, {"member": "W(C6H6)(CO)2", "BEB on Hartree–Fock's levels": 24.4, "BEB on G₀W₀'s levels": 27.9}], "agreement": {"BEB on G₀W₀'s levels against BEB on Hartree–Fock's levels": {"on_each_member's_sign": {"agree": 3, "disagree": 0}, "on_each_pair's_order": {"agree": 3, "disagree": 0}, "mean_difference": 3.87, "mean_absolute_difference_as_percent_of_the_mean_size": 16.8, "mean_absolute_difference_in_changes_between_members_as_percent_of_their_mean_size": 27.0}}}, {"quantity": "the mean static electronic polarisability, in Å³", "methods_and_checks": ["ωB97M-V without its VV10 term, in PySCF, with all electrons in x2c-TZVPPall and diffuse functions. The polarisability is the electronic part alone, from the dipole in small static fields. The check that follows covers only the members that are marked as within it. On 16 measured polarisabilities (of hydrides, halides, three metallocenes and OsO4), ωB97M-V is off by a mean of 0.31 Å³ (3.6%), which passes the limit of 6% that was set beforehand, as do its trends."], "members": [{"member": "Cr(C6H6)(CO)2", "note": "The methods disagree on the spin of Cr(C6H6)(CO)2: the singlet is lower in B2GP-PLYP-D3(BJ), by up to 1.10 eV. The relaxed Cr(C6H6)(CO)2 is taken as the triplet in every method. In the reference determinant of B2GP-PLYP-D3(BJ), Cr(C6H6)(CO)2 is a mixture of spins (⟨S²⟩ is 2.70, against 2.00 for a pure triplet), which makes B2GP-PLYP-D3(BJ) less sure.", "ωB97M-V": 19.4}, {"member": "Mo(C6H6)(CO)2", "ωB97M-V": 20.5}, {"member": "W(C6H6)(CO)2", "ωB97M-V": 21.1}]}]}